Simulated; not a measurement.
{"formula": "Pd2Pt5Al", "space_group": "Pbam", "property": "electric field gradients and quadrupole couplings", "method": {"name": "r²SCAN", "program": "our DFT code", "known_error": "These runs use's own PAW data, which differ from the ground state's."}, "notes": ["The gradients are for atoms at rest. Vzz is the tensor's principal value of largest size. A coupling is the size of eQVzz/h, for the isotope's tabulated quadrupole moment Q (Stone, IAEA, INDC(NDS)-0833, 2021). A site's number counts its element's sites in the structure's order.", "Spin–orbit coupling is left out, which can move the gradients at and beside Pt. In our tests it moved some heavy elements' by next to nothing, and Bi's in Bi₂Se₃ by over half."], "caution": "Some of these results are doubtful; see the notes after them.", "values": {"sites": {"Pd": {"Vzz_1e21_V_per_m2": 1.32, "asymmetry": 0.51, "isotope": "105Pd", "quadrupole_coupling_size_MHz": 21.1, "highest_NQR_line_MHz": 6.05}, "Pt1": {"Vzz_1e21_V_per_m2": -7.81, "asymmetry": 0.33, "Vzz_axis": "along c"}, "Pt2": {"Vzz_1e21_V_per_m2": -3.48, "asymmetry": 0.74, "Vzz_axis": "at 35° to its shortest bond (to Pd)"}, "Pt3": {"Vzz_1e21_V_per_m2": 2.14, "asymmetry": 0.91, "Vzz_axis": "towards a neighbouring Pt"}, "Al": {"Vzz_1e21_V_per_m2": -0.75, "asymmetry": 0.16, "isotope": "27Al", "quadrupole_coupling_size_MHz": 2.67, "highest_NQR_line_MHz": 0.797}}}, "structure": {"cell": {"a": 5.485, "b": 11.078, "c": 3.927}, "sites": [["Pd", "4g", 0.246, 0.3781, 0], ["Pt", "2b", 0, 0, 0.5], ["Pt", "4g", 0.2501, 0.1229, 0], ["Pt", "4h", 0.0039, 0.7427, 0.5], ["Al", "2d", 0, 0.5, 0.5]], "relaxed_in": "r²SCAN", "starting_structure": "a calculated one from the Alexandria database"}, "ground_state": {"method": "r²SCAN", "program": "our DFT code", "energy_above_hull_meV_per_atom": 27, "magnetic_order": "none"}, "notes_on_the_results": {"notes": ["By Löwdin's projections in our DFT code, Pt1's d orbitals hold 8.98 electrons, and dxy + dx²−y² − (dxz + dyz)/2 − dz² is +0.05, with z along the axis of Vzz; Pt2's d orbitals hold 8.99 electrons, and dxy + dx²−y² − (dxz + dyz)/2 − dz² is +0.03, with z along the axis of Vzz; Pt3's d orbitals hold 9.00 electrons, and dxy + dx²−y² − (dxz + dyz)/2 − dz² is +0.10, with z along the axis of Vzz. These counts move charge from anions to cations, so they compare only between sites with like neighbours, and to about 0.03 electron. A positive imbalance makes Vzz more positive, but uneven p orbitals, which aren't counted, often outweigh it.", "The gradient at Pd, Pt1, Pt2 and Pt3 is what is left of large parts that cancel. In our repeats of gradients over 0.3 × 10²¹ V/m² that passed our other checks, our DFT code's and VASP's sizes differed by over a quarter at 3 of 36 sites of Pd.", "At Pd and Al, a coarser mesh of k-points may change the gradient by up to a quarter, or by 0.04 × 10²¹ V/m² where it is small.", "We haven't compared a gradient at Pt1, Pt2 and Pt3 with measurement, so the known error doesn't cover it.", "Where the asymmetry is near 1, Vzz's sign and axis say little.", "The remaining notes are on the crystal's structure and ground state.", "The crystal lies 27 meV per atom above another structure of this formula, one built by analogy with a form of Pd₂Pt₅Zn, in space group I4/mmm."]}, "run_times": {"this_property": ["Our DFT code, r²SCAN single point with electric field gradients (16 atoms, 800 k-points): 72 s on 4 vCPUs (Intel Xeon).", "Our DFT code, r²SCAN single point with electric field gradients on a coarser k-mesh as a check (16 atoms, 378 k-points): 66 s on 4 vCPUs (Intel Xeon).", "Our DFT code, r²SCAN single point (16 atoms, 378 k-points): 30 s on 16 vCPUs (Intel Xeon).", "Together these used 17 vCPU-minutes."]}}